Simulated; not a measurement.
{"material": "amorphous SiO₂/largely crystalline HfO₂ with an oxide layer of 75% Y and 25% B", "family": "dipole layers between amorphous silica and largely crystalline hafnia", "design": {"dopant": "Y", "codopant": "B", "share": 25}, "added_cations_1e14_per_cm2": {"B": 1.81, "Y": 5.44}, "method": "Learned potentials made this structure. NEP89 quenched the two films, and PET-MAD relaxed them, and then, with every mass set to 25 u, melted the middle of the stack at 5000 K, held it at 3200 K for 4.5 ps, cooled it to 1400 K in 9 ps and then to 100 K, and relaxed it. r²SCAN at 500 eV (PAW, Γ point, dipole correction) then relaxed it for up to 12 steps, towards 0.12 eV/Å. Atoms tagged 0 stayed where the potentials put them, and those tagged 2 moved as one body. The undoped stacks' and crystalline oxides' values were calculated beforehand in the DFT code, with the same PAW files. A threshold shift is the vacuum step of a blank, which is the same stack with a layer of HfO₂, less this stack's.", "check_against_measurements": "This method missed its check: for six elements, differences between mean shifts were 0.32 V off, where 0.25 was allowed and predicting no change gives 0.44. That supports a large change's direction, and not its size. The other quantities are unchecked. No measured shift was compared for B. Measured with Y alone, in other stacks: −0.14 V for 0.1 nm of its oxide, and −0.22 V for 0.7 nm (Zheng et al., IEEE Transactions on Electron Devices, 2022).", "limits": "There is no silicon channel, gate metal or fixed charge, and the layer was put at the interface by hand. The potentials have no explicit long-range electrostatics. PET-MAD's energies favour large dipoles more than r²SCAN's do, so it probably exaggerates differences between layers. The slab's free faces can set its gap. The melt's height is fixed by an assumed volume for each oxide, which the added thickness mostly repeats.", "note": "This is one small glass. Its step scatters from glass to glass by 0.6 to 1.2 V, depending on the layer, so only the mean of many is a prediction. A state's shares are as the DFT code divides it among the atoms, and another division would give other shares.", "zero_of_the_shifts": "The blank only adds HfO₂ to HfO₂, which should shift nothing, yet its vacuum step lies 0.26 ± 0.05 V from that of the stack with no layer, for an unknown cause. So the zero of these shifts is unsure by about that much, and those from the blank were mostly more negative than the measured ones.", "threshold_shift_of_all_cells_V": {"mean": -0.289, "standard_error": 0.069, "cells": 127, "mean_from_the_stack_with_no_layer": -0.021}, "r2SCAN": {"vacuum_step_hafnia_less_silica_eV": -0.92, "slab_gap_eV": 4.606, "highest_filled_state_shares": {"O": 0.95, "Si": 0.0, "Hf": 0.05, "Y": 0.0, "B": 0.0}, "lowest_empty_state_shares": {"O": 0.4, "Si": 0.0, "Hf": 0.59, "Y": 0.0, "B": 0.0}, "threshold_shift_V": -0.921, "largest_force_left_eV_per_angstrom": 0.095, "dopants": {"B": {"effective_coordination_number": 2.47, "oxygen_bond_angstrom": 1.322, "share_of_its_oxygens_on_Si": 0.2, "share_of_its_oxygens_on_Hf": 0.0}, "Y": {"effective_coordination_number": 4.98, "oxygen_bond_angstrom": 2.235, "share_of_its_oxygens_on_Si": 0.48, "share_of_its_oxygens_on_Hf": 0.44}}, "Si_O_Si_bridges": 41, "oxygens_on_one_Si": 14, "O_O_bonds": 0}, "structure_from_the_learned_potentials": {"cell_angstrom": [10.5, 10.5, 29.0], "elements": "O Si O Si O O Si Si O Si O Si O O O O Si O O O O Si Si O O O Si O O O O O Si O O O O Si O O O O Si O O Si Si Si O O O Si O O Si O O O O O O Si Si O O O O O Si Si Si Si O Hf O O Hf O O O Hf Hf O O O Hf O Hf O Hf O O Hf O O O O Hf O O O O O Hf Hf O O Hf Hf O O Hf Hf O Hf O O Hf O O O O O O O O Hf O Hf O Hf O O O O O O Hf O O O Hf Hf Hf O O O Y Y O Y O Y B O Y O Y B O O O O O", "tags": "00111000011111000101011110011001010101110110101111110011011000000000001111222222211212111121222212111111212122222222212111122221112212121111211111111111111111111111", "positions_angstrom": [[10.264, 2.8, 5.306], [2.263, 7.018, 6.851], [5.362, 4.596, 11.761], [7.159, 9.231, 15.096], [4.386, 8.579, 9.834], [3.798, 2.827, 8.096], [10.419, 5.594, 7.346], [8.931, 3.667, 5.815], [3.517, 6.931, 5.848], [5.183, 6.06, 11.104], [5.551, 2.671, 9.988], [4.065, 2.167, 9.528], [9.256, 4.345, 11.857], [4.014, 0.57, 9.573], [2.628, 7.058, 8.431], [5.298, 7.05, 7.672], [6.586, 6.3, 8.264], [7.639, 10.028, 16.492], [7.691, 7.498, 8.329], [9.14, 6.492, 10.474], [1.378, 5.684, 6.668], [0.545, 0.795, 12.388], [5.776, 3.076, 11.527], [9.066, 2.582, 9.839], [0.759, 0.291, 10.837], [4.754, 1.205, 6.154], [3.985, 2.627, 6.491], [6.271, 10.046, 10.788], [4.207, 2.486, 15.647], [5.816, 10.239, 8.125], [1.142, 0.468, 5.937], [2.846, 5.516, 13.119], [9.658, 3.0, 8.377], [4.812, 2.201, 12.568], [2.437, 2.69, 5.943], [2.138, 5.346, 18.345], [10.167, 6.987, 8.123], [9.96, 5.79, 11.696], [3.057, 2.456, 10.773], [5.401, 7.084, 12.338], [7.506, 3.908, 5.029], [1.759, 8.392, 10.426], [5.215, 9.972, 9.612], [3.308, 9.922, 7.247], [9.755, 1.801, 12.31], [5.055, 7.336, 6.084], [0.687, 9.516, 9.859], [9.103, 7.511, 9.213], [6.183, 5.971, 9.81], [7.295, 2.683, 11.984], [9.656, 8.927, 9.771], [2.482, 8.525, 16.395], [1.452, 8.335, 6.343], [1.031, 9.946, 8.343], [3.077, 7.636, 9.837], [3.701, 10.447, 12.302], [5.306, 8.948, 5.861], [3.614, 6.316, 10.641], [1.081, 5.406, 11.3], [5.923, 6.235, 5.219], [10.247, 4.506, 8.529], [1.723, 9.815, 6.921], [6.281, 4.722, 5.79], [6.855, 5.044, 7.279], [4.933, 3.802, 5.862], [8.547, 2.899, 7.198], [9.44, 5.187, 6.125], [0.447, 2.175, 7.792], [0.943, 2.064, 6.222], [4.836, 10.209, 6.819], [3.314, 1.485, 12.113], [8.879, 2.839, 11.453], [2.262, 0.138, 18.38], [9.105, 1.343, 16.539], [0.608, 6.424, 23.908], [0.602, 8.866, 23.969], [9.357, 2.478, 23.546], [2.353, 6.474, 21.949], [4.103, 6.423, 23.906], [2.354, 1.226, 21.965], [2.353, 7.72, 23.538], [2.414, 6.669, 19.82], [9.306, 8.177, 18.269], [9.354, 9.198, 22.156], [3.599, 9.727, 16.454], [5.856, 2.478, 23.547], [4.059, 0.089, 20.295], [5.835, 1.578, 19.817], [9.375, 5.284, 18.341], [0.528, 9.289, 18.558], [5.851, 6.478, 21.948], [0.572, 2.636, 20.09], [0.606, 5.061, 22.431], [2.354, 3.944, 22.15], [7.605, 8.866, 23.971], [0.605, 3.623, 23.965], [4.073, 7.902, 19.993], [9.354, 7.722, 23.539], [7.661, 0.078, 20.234], [3.85, 4.851, 16.123], [7.588, 7.845, 20.042], [2.524, 8.02, 17.993], [4.049, 2.581, 19.907], [9.334, 6.738, 19.802], [4.104, 10.313, 22.447], [2.133, 2.744, 18.032], [9.357, 6.474, 21.952], [0.582, 4.101, 18.678], [7.606, 10.314, 22.449], [5.856, 3.949, 22.152], [7.606, 1.181, 23.924], [2.355, 2.476, 23.547], [0.604, 10.313, 22.448], [9.358, 3.944, 22.148], [7.608, 5.06, 22.428], [0.608, 1.179, 23.924], [4.103, 8.864, 23.967], [9.351, 1.465, 19.905], [4.106, 1.178, 23.922], [7.666, 2.647, 20.134], [4.106, 5.386, 20.235], [0.682, 7.823, 19.925], [0.534, 0.05, 20.286], [5.856, 9.202, 22.16], [7.608, 3.623, 23.962], [5.855, 1.23, 21.965], [5.854, 7.72, 23.538], [0.363, 1.476, 15.844], [7.54, 9.333, 18.554], [0.354, 10.055, 13.345], [4.104, 5.06, 22.43], [2.354, 9.199, 22.156], [9.306, 2.744, 18.095], [9.355, 1.225, 21.966], [0.565, 5.317, 20.327], [7.603, 6.426, 23.902], [7.934, 2.508, 15.576], [2.343, 1.512, 19.863], [7.64, 5.331, 20.31], [5.808, 0.182, 18.396], [4.104, 3.621, 23.963], [7.591, 4.098, 18.678], [4.204, 9.412, 18.592], [5.844, 6.752, 19.795], [5.849, 8.194, 18.227], [8.502, 8.522, 14.615], [5.879, 8.203, 14.886], [6.218, 2.109, 14.523], [4.524, 6.39, 14.513], [6.038, 2.875, 18.216], [2.389, 1.256, 16.373], [1.877, 1.689, 12.874], [0.035, 8.263, 14.348], [2.05, 5.491, 12.161], [10.131, 6.653, 12.999], [4.128, 4.157, 18.284], [6.061, 5.442, 18.291], [5.476, 9.304, 12.626], [4.445, 3.851, 15.422], [6.654, 10.478, 14.1], [9.424, 0.181, 18.287], [5.409, 4.228, 14.519], [2.652, 7.541, 15.157], [0.942, 9.13, 16.403]]}, "structure_after_r2SCAN": {"cell_angstrom": [10.5, 10.5, 29.0], "elements": "O Si O Si O O Si Si O Si O Si O O O O Si O O O O Si Si O O O Si O O O O O Si O O O O Si O O O O Si O O Si Si Si O O O Si O O Si O O O O O O Si Si O O O O O Si Si Si Si O Hf O O Hf O O O Hf Hf O O O Hf O Hf O Hf O O Hf O O O O Hf O O O O O Hf Hf O O Hf Hf O O Hf Hf O Hf O O Hf O O O O O O O O Hf O Hf O Hf O O O O O O Hf O O O Hf Hf Hf O O O Y Y O Y O Y B O Y O Y B O O O O O", "tags": "00111000011111000101011110011001010101110110101111110011011000000000001111222222211212111121222212111111212122222222212111122221112212121111211111111111111111111111", "positions_angstrom": [[10.264, 2.8, 5.306], [2.263, 7.018, 6.851], [5.346, 4.645, 11.805], [6.868, 9.39, 15.114], [4.378, 8.604, 9.833], [3.798, 2.827, 8.096], [10.419, 5.594, 7.346], [8.931, 3.667, 5.815], [3.517, 6.931, 5.848], [5.164, 6.096, 11.127], [5.49, 2.716, 10.024], [4.031, 2.191, 9.538], [9.32, 4.346, 11.834], [3.992, 0.596, 9.551], [2.628, 7.058, 8.431], [5.298, 7.05, 7.672], [6.586, 6.3, 8.264], [7.239, 10.196, 16.517], [7.691, 7.498, 8.329], [9.069, 6.5, 10.453], [1.378, 5.684, 6.668], [0.501, 0.826, 12.372], [5.753, 3.123, 11.557], [9.062, 2.582, 9.825], [0.752, 0.322, 10.827], [4.754, 1.205, 6.154], [3.985, 2.627, 6.491], [6.245, 10.114, 10.778], [3.67, 2.687, 15.713], [5.816, 10.239, 8.125], [1.142, 0.468, 5.937], [2.719, 5.738, 13.103], [9.658, 3.0, 8.377], [4.735, 2.277, 12.587], [2.437, 2.69, 5.943], [1.673, 5.546, 18.348], [10.167, 6.987, 8.123], [9.906, 5.836, 11.678], [2.989, 2.484, 10.751], [5.339, 7.15, 12.337], [7.506, 3.908, 5.029], [1.761, 8.421, 10.424], [5.197, 10.008, 9.604], [3.308, 9.922, 7.247], [9.696, 1.796, 12.295], [5.055, 7.336, 6.084], [0.684, 9.538, 9.861], [9.099, 7.524, 9.201], [6.15, 5.995, 9.815], [7.284, 2.758, 11.914], [9.662, 8.929, 9.78], [2.097, 8.711, 16.411], [1.452, 8.335, 6.343], [1.031, 9.946, 8.343], [3.07, 7.66, 9.829], [3.625, 10.512, 12.261], [5.306, 8.948, 5.861], [3.58, 6.331, 10.65], [1.035, 5.592, 11.235], [5.923, 6.235, 5.219], [10.247, 4.506, 8.529], [1.723, 9.815, 6.921], [6.281, 4.722, 5.79], [6.855, 5.044, 7.279], [4.933, 3.802, 5.862], [8.547, 2.899, 7.198], [9.44, 5.187, 6.125], [0.447, 2.175, 7.792], [0.943, 2.064, 6.222], [4.836, 10.209, 6.819], [3.243, 1.551, 12.105], [8.857, 2.86, 11.433], [1.806, 0.33, 18.388], [8.653, 1.538, 16.56], [0.139, 6.661, 23.901], [0.134, 9.102, 23.963], [8.888, 2.715, 23.54], [1.884, 6.71, 21.942], [3.634, 6.66, 23.899], [1.885, 1.462, 21.958], [1.884, 7.956, 23.531], [1.967, 6.882, 19.815], [8.858, 8.389, 18.286], [8.885, 9.435, 22.149], [3.188, 9.935, 16.471], [5.387, 2.714, 23.54], [3.598, 0.325, 20.289], [5.37, 1.805, 19.814], [8.911, 5.5, 18.331], [0.076, 9.507, 18.566], [5.382, 6.714, 21.942], [0.103, 2.87, 20.109], [0.138, 5.297, 22.424], [1.885, 4.18, 22.143], [7.136, 9.103, 23.964], [0.136, 3.859, 23.959], [3.617, 8.127, 20.018], [8.885, 7.958, 23.533], [7.205, 0.312, 20.238], [3.413, 5.071, 16.126], [7.135, 8.064, 20.054], [2.13, 8.202, 17.998], [3.576, 2.804, 19.896], [8.883, 6.948, 19.798], [3.636, 10.549, 22.44], [1.639, 2.927, 18.031], [8.888, 6.71, 21.946], [0.113, 4.311, 18.682], [7.137, 10.55, 22.443], [5.387, 4.185, 22.145], [7.137, 1.417, 23.917], [1.886, 2.712, 23.541], [0.136, 10.549, 22.441], [8.889, 4.18, 22.141], [7.139, 5.297, 22.422], [0.139, 1.415, 23.917], [3.634, 9.101, 23.961], [8.887, 1.697, 19.91], [3.637, 1.415, 23.916], [7.2, 2.883, 20.121], [3.651, 5.607, 20.22], [0.246, 8.049, 19.915], [0.074, 0.279, 20.279], [5.387, 9.439, 22.153], [7.139, 3.86, 23.955], [5.386, 1.466, 21.958], [5.385, 7.957, 23.531], [-0.119, 1.661, 15.813], [7.088, 9.536, 18.589], [0.322, 10.086, 13.334], [3.635, 5.296, 22.424], [1.885, 9.435, 22.15], [8.86, 2.952, 18.096], [8.886, 1.461, 21.96], [0.094, 5.548, 20.316], [7.134, 6.662, 23.895], [7.426, 2.698, 15.67], [1.872, 1.729, 19.856], [7.169, 5.555, 20.29], [5.364, 0.398, 18.398], [3.635, 3.858, 23.957], [7.124, 4.318, 18.657], [3.758, 9.623, 18.614], [5.385, 6.961, 19.792], [5.4, 8.405, 18.249], [8.239, 8.752, 14.602], [5.63, 8.323, 14.914], [5.68, 2.154, 14.757], [4.238, 6.564, 14.575], [5.57, 3.082, 18.202], [1.891, 1.425, 16.371], [1.81, 1.743, 12.877], [-0.229, 8.356, 14.342], [2.02, 5.704, 12.07], [9.988, 6.717, 12.98], [3.65, 4.36, 18.282], [5.596, 5.658, 18.273], [5.402, 9.362, 12.575], [3.982, 4.037, 15.46], [6.345, 10.626, 14.123], [8.978, 0.395, 18.298], [5.009, 4.331, 14.606], [2.308, 7.713, 15.188], [0.554, 9.313, 16.406]]}, "run_times": ["melt and quench of 2 cells with the learned potential PET-MAD, 64 runs (164 atoms): 1,966 to 5,581 s each on 4 vCPUs (AMD EPYC, Intel Xeon).", "r²SCAN relaxation, 127 runs (164 atoms): 121 to 955 s each on 16 vCPUs (AMD EPYC, Intel Xeon).", "HSE06 single point, 4 runs (164 atoms): 541 to 671 s each on 16 vCPUs (AMD EPYC)."]}